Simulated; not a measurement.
{"formula": "MgV4O10", "space_group": "P-1", "property": "relaxed structure and formation energy", "method": {"name": "r²SCAN+U (U = 1 eV on V)", "program": "dft", "known_error": "On oxides and halides with a U in our tests, it missed measured formation enthalpies by 0.03 eV per atom and volumes by 1% on average. Its competing phases and elements may have used any of our builds. Put on one zero, their energies agreed within 0.13 meV per atom in nine of ten, but about one magnetic run in fifty ended in another state."}, "notes": ["A learned potential took the relaxation's first steps, and DFT finished it. No distortion of lower symmetry was looked for, except any that an order of spins or orbitals brings, so the crystal may be unstable against one.", "The hull is built from a list of measured and predicted phases of these elements, in the same method. Most of those were relaxed by a learned potential and then loosely by DFT, which in a few left the potential's cell as it was.", "The energies of the metals with a U, and of O₂, F₂ and Cl₂, each have a shift that is fitted to measured formation enthalpies.", "A label such as V1 counts that element's sites, in the structure's order.", "The formation energy is relative to hcp Mg, V's fitted energy and O₂'s fitted energy.", "In our tests on six oxides and oxyhalides of Ti or V with one d electron, the gap in r²SCAN with a U was 0.1 to 0.7 eV too narrow in three, but about 0.8 too wide in the three whose measured gaps are only 0.1 to 0.2 eV.", "r²SCAN+U can choose the wrong magnetic order, or give one to a crystal that really has none.", "A U can give moments to a compound with one d electron that really has none, as it does the metal SrVO₃, and VO₂, whose ions really pair."], "caution": "Some of these results are doubtful; see the notes after them.", "values": {"formation_energy_eV_per_atom": -2.441, "energy_above_hull_meV_per_atom": 74, "band_gap_eV": 1.68, "gap_is_direct": false, "least_direct_gap_eV": 1.85, "density_g_per_cm3": 3.09, "volume_Å3_per_atom": 13.91, "magnetic_order": "ferromagnetic", "kind_of_order_is_decided_in_this_method": false, "net_moment_μB_per_formula_unit": 2.0, "dimensions_of_bonding": 3, "is_polar": false, "nearest_neighbours_Å": {"V–O": 1.62, "Mg–O": 2.03}, "neighbours": {"Mg": "6 O (2 at 2.03, 2 at 2.08 and 2 at 2.30 Å) [MgO₆ octahedron, uneven bonds, angles 82 to 98°]", "V1": "5 O (1 at 1.62 and 4 at 1.90 to 1.99 Å) [distorted VO₅ square pyramid]", "V2": "4 O at 1.63 to 1.80 Å [VO₄ tetrahedron, uneven bonds, angles 101 to 114°]", "O1 and O2": "1 V at 1.62 to 1.63 Å and 1 Mg at 2.03 to 2.08 Å", "O3": "2 V at 1.76 and 1.98 Å (121° apart) and 1 Mg at 2.30 Å", "O4": "2 V at 1.69 and 1.90 Å (165° apart)", "O5": "3 V (1 at 1.80, 1 at 1.95 and 1 at 1.99 Å)"}, "shortest_distances_of_other_pairs_Å": {"V–V": 3.09, "Mg–V": 3.1}, "lowest_mixture_of_other_formulas": [{"formula": "MgV2O6", "space_group": "C2/c", "share_of_atoms": 0.6, "formation_energy_eV_per_atom": -2.549, "structure_is_by_analogy": true}, {"formula": "VO2", "space_group": "P2_1/c", "share_of_atoms": 0.4, "formation_energy_eV_per_atom": -2.465, "structure_is_from": "our own calculations"}], "energy_above_that_mixture_meV_per_atom": 74}, "structure": {"cell": {"a": 4.971, "b": 6.514, "c": 6.553, "alpha": 79.54, "beta": 91.04, "gamma": 89.53}, "sites": [["Mg", "1a", 0, 0, 0], ["V", "2i", 0.422, 0.6943, 0.8363], ["V", "2i", 0.4422, 0.1993, 0.7034], ["O", "2i", 0.1085, 0.743, 0.8721], ["O", "2i", 0.1184, 0.161, 0.7216], ["O", "2i", 0.3962, 0.0352, 0.1776], ["O", "2i", 0.471, 0.7198, 0.5456], ["O", "2i", 0.4904, 0.3952, 0.8625]], "relaxed_in": "r²SCAN+U (U = 1 eV on V)", "before_relaxation": {"source": "a calculated one from the Materials Project", "space_group": "P-1", "cell": {"a": 5.278, "b": 6.578, "c": 6.664, "alpha": 79.61, "beta": 88.31, "gamma": 89.92}, "sites": [["Mg", "1a", 0, 0, 0], ["V", "2i", 0.4204, 0.6931, 0.8405], ["V", "2i", 0.4551, 0.1956, 0.7043], ["O", "2i", 0.1181, 0.7398, 0.8932], ["O", "2i", 0.1433, 0.1515, 0.7246], ["O", "2i", 0.3928, 0.0392, 0.1817], ["O", "2i", 0.4513, 0.7206, 0.5463], ["O", "2i", 0.4917, 0.3944, 0.8627]]}}, "notes_on_the_results": {"notes": ["Another state ties with parallel spins, which are shown by convention.", "Through its 6 O, Mg shares corners with 8 V. Through its 5 O, V1 shares an edge with 1 V, and corners with 2 Mg and 4 V (V–O–V 119 to 165°). Through its 4 O, V2 shares corners with 2 Mg and 4 V (V–O–V 119 to 165°).", "Another structure of this formula, one from the Materials Project in space group P-1 too but with its atoms arranged differently, lies 54 meV per atom below the crystal. That structure has a formation energy of −2.495 eV per atom and 12.1 Å³ per atom, and is listed with 15 atoms in its primitive cell. On its own mesh of k-points, that structure's gap is 1.1 eV in r²SCAN+U (a full calculation may find another magnetic order, and a gap that differs by about 1 eV).", "The MgV₂O₆ in the mixture lies 12 meV per atom below a measured form, which is in space group C2/m (COD 1522587).", "The magnetic order is undecided, since the lowest states are too close to rank with confidence.", "The gap depends on the order: in r²SCAN+U and on the same k-points, another state, with opposed spins and no net moment, has a gap that is 0.17 eV wider.", "Occupations of the d shells' natural orbitals, out of 1 for each spin, with U = 1 eV on V: V1, majority 0.95, 0.37, 0.30, 0.27, 0.25 and minority 0.31, 0.25, 0.23, 0.22, 0.09; V2, majority 0.38, 0.35, 0.34, 0.32, 0.28 and minority 0.37, 0.33, 0.31, 0.30, 0.25.", "The electrons with a U may settle in several states, and this is the lowest that a search found in this cell.", "The band gap is indirect, from the zone-boundary point k = (0.5, 0, 0) to the zone-boundary point k = (0.5, 0, −0.5). Both edges of the gap belong to the majority spin. The least direct gap within one spin lies at Γ. Here k is in the reciprocal axes of the conventional cell."]}, "run_times": {"relaxation_and_ground_state": ["The learned potential PET-OMat, first guess at the structure, which DFT may not use (15 atoms): 9 s on 4 vCPUs (AMD EPYC).", "r²SCAN+U single point, 27 runs (spin-polarised): from 6 s (15 atoms, 64 k-points, light settings) to 40 s (30 atoms, 96 k-points) on 16 vCPUs (AMD EPYC), summing to 7.1 min.", "r²SCAN+U single point, 7 runs (15 atoms, light settings): from 9 s (48 k-points) to 22 s (48 k-points, spin-polarised) on 4 vCPUs (AMD EPYC), summing to 93 s.", "r²SCAN+U search for the lowest filling of the orbitals, 2 runs (15 atoms, 12 k-points, spin-polarised, light settings): 11 to 13 s each on 4 vCPUs (AMD EPYC).", "r²SCAN+U relaxation, 3 runs (spin-polarised): from 17 s (30 atoms, 24 k-points, 2 steps) to 41 s (30 atoms, 24 k-points, 9 steps) on 16 vCPUs (AMD EPYC), summing to 77 s.", "r²SCAN+U single point with band energies, 3 runs (15 atoms, 192 k-points, spin-polarised): from 19 s (bands at 15 k-points) to 26 s (bands at 97 k-points) on 16 vCPUs (AMD EPYC), summing to 68 s.", "Together these used 2.7 vCPU-hours."]}}